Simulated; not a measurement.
{"formula": "Mg14MnVO16", "space_group": "P4/mmm", "property": "electric field gradients and quadrupole couplings", "method": {"name": "r²SCAN+U (U = 1.7 eV on Mn and 1 eV on V)", "program": "dft", "known_error": "In our tests on 74 crystals, none a known magnet or with a U, 83 quadrupole couplings lay typically 10% from the measured ones, but small ones can be far off, and in four salts with nearly degenerate d orbitals Fe's Mössbauer splittings were mostly 1.6 to 3 times too large."}, "notes": ["The gradients are for atoms at rest. Vzz is the tensor's principal value of largest size. A coupling is the size of eQVzz/h, for the isotope's tabulated quadrupole moment Q (Stone, IAEA, INDC(NDS)-0833, 2021). A site's number counts its element's sites in the structure's order.", "The gradients are those of the magnetic state, whose order, uneven filling of the orbitals or slight distortion can give a site a gradient or an asymmetry that the structure's symmetry forbids. Where it makes a site's atoms differ, the largest is given. An NQR line leaves out the hyperfine field of that order, which would split it.", "The remaining notes are on the crystal's structure and ground state.", "In our tests on oxides, the gap in r²SCAN with a U missed measured ones by 0.5 eV on average, and was about as often too wide as too narrow.", "r²SCAN+U can choose the wrong magnetic order, or give one to a crystal that really has none."], "caution": "Some of these results are doubtful; see the notes after them.", "structure": {"cell": {"a": 8.465, "c": 4.233}, "sites": [["Mg", "2e", 0, 0.5, 0.5], ["Mg", "4k", 0.2506, 0.2506, 0.5], ["Mg", "4l", 0.2521, 0, 0], ["Mg", "4n", 0.2492, 0.5, 0], ["Mn", "1b", 0, 0, 0.5], ["V", "1d", 0.5, 0.5, 0.5], ["O", "1a", 0, 0, 0], ["O", "1c", 0.5, 0.5, 0], ["O", "2f", 0, 0.5, 0], ["O", "4j", 0.25, 0.25, 0], ["O", "4m", 0.2568, 0, 0.5], ["O", "4o", 0.2462, 0.5, 0.5]], "relaxed_in": "r²SCAN+U (U = 1.7 eV on Mn and 1 eV on V)", "starting_structure": "a calculated one from the Materials Project"}, "values": {"sites": {"Mg1": {"Vzz_1e21_V_per_m2": -0.56, "asymmetry": 0.6, "isotope": "25Mg", "quadrupole_coupling_size_MHz": 2.71, "highest_NQR_line_MHz": 0.767}, "Mg2": {"Vzz_1e21_V_per_m2": 0.182, "asymmetry": 0.75, "isotope": "25Mg", "quadrupole_coupling_size_MHz": 0.876, "highest_NQR_line_MHz": 0.241}, "Mg3": {"Vzz_1e21_V_per_m2": -0.027, "asymmetry": 0.21, "isotope": "25Mg", "quadrupole_coupling_size_MHz": 0.128, "highest_NQR_line_MHz": 0.038}, "Mg4": {"Vzz_1e21_V_per_m2": -0.021, "asymmetry": 0.27, "isotope": "25Mg", "quadrupole_coupling_size_MHz": 0.103, "highest_NQR_line_MHz": 0.03}, "Mn": {"Vzz_1e21_V_per_m2": -1.74, "asymmetry": 0.0, "isotope": "55Mn", "quadrupole_coupling_size_MHz": 13.9, "highest_NQR_line_MHz": 4.16}, "V": {"Vzz_1e21_V_per_m2": -0.64, "asymmetry": 0.0, "Vzz_axis": "along c (towards a neighbouring O)", "isotope": "51V", "quadrupole_coupling_size_MHz": 0.801, "highest_NQR_line_MHz": 0.172}, "O1": {"Vzz_1e21_V_per_m2": 0.96, "asymmetry": 0.0, "isotope": "17O", "quadrupole_coupling_size_MHz": 0.592, "highest_NQR_line_MHz": 0.178}, "O2": {"Vzz_1e21_V_per_m2": 1.67, "asymmetry": 0.0, "isotope": "17O", "quadrupole_coupling_size_MHz": 1.03, "highest_NQR_line_MHz": 0.31}, "O3": {"Vzz_1e21_V_per_m2": -0.29, "asymmetry": 0.75, "isotope": "17O", "quadrupole_coupling_size_MHz": 0.177, "highest_NQR_line_MHz": 0.049}, "O4": {"Vzz_1e21_V_per_m2": 0.121, "asymmetry": 0.89, "isotope": "17O", "quadrupole_coupling_size_MHz": 0.075, "highest_NQR_line_MHz": 0.02}, "O5": {"Vzz_1e21_V_per_m2": 0.21, "asymmetry": 0.33, "isotope": "17O", "quadrupole_coupling_size_MHz": 0.133, "highest_NQR_line_MHz": 0.039}, "O6": {"Vzz_1e21_V_per_m2": 0.83, "asymmetry": 0.12, "isotope": "17O", "quadrupole_coupling_size_MHz": 0.511, "highest_NQR_line_MHz": 0.153}}}, "ground_state": {"method": "r²SCAN+U", "program": "dft", "energy_above_hull_meV_per_atom": 20, "magnetic_order": "antiferromagnetic"}, "notes_on_the_results": {"notes": ["By Löwdin's projections, V's d orbitals hold 3.72 electrons, and dxy + dx²−y² − (dxz + dyz)/2 − dz² is −0.01, with z along the axis of Vzz. These counts move charge from anions to cations, so they compare only between sites with like neighbours, and to about 0.03 electron. A positive imbalance makes Vzz more positive, but uneven p orbitals, which aren't counted, often outweigh it.", "Where the asymmetry is near 1, Vzz's sign and axis say little.", "The remaining notes are on the crystal's structure and ground state.", "The lowest calculated mixture of competing phases rests on the fitted energy of Mn, with which that metal's compounds are usually off by 0.1 eV for each of its atoms, and seldom by over 0.3. Alloys and other metal-rich compounds of Mn are left out in r²SCAN+U, and one of them might lower the mixture."]}, "run_times": {"this_property": ["r²SCAN+U single point with electric field gradients (64 atoms, 5×5×5 k-mesh, spin-polarised): 47 s on 16 vCPUs (AMD EPYC).", "r²SCAN+U single point (64 atoms, 5×5×5 k-mesh, spin-polarised): 57 s on 16 vCPUs (AMD EPYC).", "Together these used 28 vCPU-minutes."]}}